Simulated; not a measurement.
{"material": "amorphous Ta₀.₉Sr₀.₁O₂.₃₅ on GaN", "family": "amorphous insulators on GaN and silicon carbide", "design": {"channel": "GaN", "host": "Ta", "guest": "Sr", "share": 0.1, "nitrogen": 0}, "what": "one cell of amorphous Ta₀.₉Sr₀.₁O₂.₃₅", "formula": "Sr3Ta26O68", "method": "Quenched from the melt with the learned potential PET-MAD, which also gave the vibrations, and relaxed with its cell in r²SCAN (our DFT code). The gap with vibrations is from one snapshot, so its difference from the gap at rest is noisy. A gap is at Γ. It passes over one filled level for every 20 anions, and up to as many empty ones that are spread over fewer than ten atoms. The optical permittivity is from r²SCAN in VASP.", "check_against_measurements": {"summary": "Barriers for holes were compared with 18 photoemission values from three groups, mostly of simple oxides on GaN. A change of insulator within one group's values was 0.63 eV off, against 1.03 eV for predicting no change, but among the metal oxides alone it was hardly better than predicting no change. Barriers for electrons failed the same check (1.6 eV off, no better than no change), and oxynitrides, the interface's own dipole and the other properties are unchecked.", "properties": {"barrier for holes": {"bar": "missed, with an error in a change of 0.63 eV, where 0.5 was allowed and predicting no change gives 1.03", "least_change_taken_as_resolved": "0.65 eV"}}, "failed": {"barrier for electrons": "an error in a change of 1.63 eV, against a bar of 0.50 and 1.60 for predicting no change"}}, "known_limit": "Against 12 measured cases on GaN and SiC, ten of this method's conduction edges were within about 0.8 eV, as often high as low. MgO's was about 3 eV too low, and that of an oxide of Al and Ti 1.5 eV too high. So a change in the barrier for electrons between insulators was no better than predicting none.", "caveats": ["By our own rule, a cell is partly crystallised if its cations' strongest Bragg peak is over half a perfect crystal's. Glassy ones have 0.15 to 0.4 of it, and some lie between.", "The hybrid's gaps of these glasses can miss those of real films by about 2 eV either way. Silica's is 9.9 eV against a measured 8.9 (Afanas'ev and Stesmans, 2000), and MgO's barriers on GaN are 2.3 eV for holes and 0.1 for electrons, against a measured 1.2 and 2.8 (Supardan and colleagues, 2019)."], "quench_ps": 14.1, "partly_crystallised": false, "density_g_cm3": 6.771, "optical_permittivity_zz": 3.742, "gap_ev": {"r2scan": 4.109, "hse06": 5.171, "dielectric_dependent_pbe0": 6.024, "dielectric_dependent_pbe0_with_vibrations": 5.822}, "cations": {"Sr": {"anions_around": 6.667, "median_bond_angstrom": 2.623}, "Ta": {"anions_around": 5.654, "median_bond_angstrom": 1.965}}, "largest_force_left_ev_angstrom": 0.041, "structure_from_learned_potential": {"lattice_angstrom": [[11.496, 0.0, 0.0], [0.0, 11.496, 0.0], [0.0, 0.0, 11.496]], "sites_fractional": [["O", 0.8329, 0.1333, 0.5991], ["Ta", 0.561, 0.7428, 0.926], ["O", 0.0695, 0.1641, 0.6272], ["O", 0.5811, 0.1053, 0.0163], ["Ta", 0.7867, 0.4563, 0.5568], ["O", 0.2623, 0.2794, 0.56], ["O", 0.899, 0.9099, 0.5926], ["Ta", 0.9345, 0.252, 0.6825], ["O", 0.4766, 0.2679, 0.4251], ["O", 0.2308, 0.8854, 0.2222], ["Ta", 0.2875, 0.8166, 0.0735], ["O", 0.4191, 0.5326, 0.5764], ["O", 0.7225, 0.3149, 0.0155], ["O", 0.2326, 0.4259, 0.0365], ["O", 0.3938, 0.4794, 0.8392], ["Ta", 0.8134, 0.6063, 0.2637], ["Ta", 0.5761, 0.8299, 0.669], ["Ta", 0.5891, 0.255, 0.0892], ["O", 0.2636, 0.1219, 0.2131], ["Ta", 0.06, 0.5455, 0.6856], ["O", 0.0323, 0.38, 0.7202], ["O", 0.0216, 0.3221, 0.2755], ["O", 0.7757, 0.5114, 0.1421], ["Sr", 0.9832, 0.7049, 0.9721], ["O", 0.6304, 0.7329, 0.5511], ["O", 0.9531, 0.7818, 0.388], ["O", 0.1858, 0.6567, 0.3562], ["O", 0.4262, 0.8796, 0.7295], ["O", 0.6302, 0.453, 0.8405], ["O", 0.211, 0.9153, 0.977], ["O", 0.0927, 0.1236, 0.3847], ["O", 0.7997, 0.2322, 0.3085], ["Ta", 0.7319, 0.4799, 0.9747], ["O", 0.0466, 0.7077, 0.614], ["O", 0.7417, 0.9876, 0.1744], ["O", 0.6569, 0.8229, 0.8172], ["O", 0.0924, 0.606, 0.8252], ["O", 0.1675, 0.7086, 0.113], ["O", 0.3197, 0.0205, 0.4482], ["O", 0.3159, 0.46, 0.3938], ["Ta", 0.2585, 0.0724, 0.0585], ["Ta", 0.7774, 0.004, 0.5136], ["Sr", 0.1598, 0.4696, 0.2321], ["O", 0.7328, 0.8756, 0.3997], ["O", 0.9845, 0.6292, 0.2246], ["O", 0.9309, 0.3195, 0.5074], ["O", 0.6062, 0.3461, 0.2284], ["O", 0.6545, 0.5219, 0.6198], ["Ta", 0.3338, 0.9208, 0.5958], ["Ta", 0.9513, 0.2253, 0.3737], ["O", 0.926, 0.1634, 0.8277], ["O", 0.6604, 0.6577, 0.3219], ["O", 0.1619, 0.9296, 0.6121], ["O", 0.1591, 0.0708, 0.815], ["O", 0.8866, 0.0361, 0.3785], ["O", 0.5365, 0.8841, 0.2704], ["O", 0.1888, 0.5348, 0.5816], ["Ta", 0.5755, 0.9845, 0.1417], ["Ta", 0.0353, 0.8442, 0.5406], ["O", 0.8653, 0.5277, 0.9163], ["O", 0.6535, 0.1013, 0.4504], ["O", 0.9683, 0.9073, 0.9008], ["Sr", 0.6274, 0.1961, 0.6583], ["O", 0.5172, 0.6691, 0.7664], ["O", 0.5961, 0.8611, 0.0322], ["O", 0.4741, 0.3443, 0.0209], ["O", 0.6839, 0.3357, 0.4853], ["Ta", 0.8446, 0.902, 0.2685], ["O", 0.4813, 0.8825, 0.518], ["O", 0.664, 0.9669, 0.6377], ["O", 0.6412, 0.6237, 0.9932], ["O", 0.3252, 0.188, 0.9782], ["O", 0.827, 0.5188, 0.4036], ["O", 0.7932, 0.3397, 0.6894], ["Ta", 0.2079, 0.0225, 0.3387], ["O", 0.3453, 0.0804, 0.666], ["Ta", 0.299, 0.618, 0.4795], ["O", 0.2931, 0.757, 0.5641], ["Ta", 0.5209, 0.503, 0.7264], ["O", 0.9963, 0.8885, 0.1928], ["O", 0.4828, 0.3468, 0.6588], ["O", 0.8994, 0.5454, 0.6354], ["O", 0.0912, 0.0978, 0.0461], ["Ta", 0.5683, 0.7716, 0.3941], ["Ta", 0.2191, 0.1797, 0.6917], ["Ta", 0.0251, 0.0522, 0.9003], ["Ta", 0.3289, 0.362, 0.9335], ["O", 0.393, 0.9647, 0.0913], ["Ta", 0.085, 0.7642, 0.2703], ["O", 0.2461, 0.296, 0.8019], ["O", 0.4026, 0.7349, 0.9898], ["O", 0.5635, 0.1371, 0.2262], ["O", 0.4304, 0.6854, 0.3885], ["Ta", 0.3879, 0.3669, 0.5129], ["O", 0.8035, 0.7607, 0.1934], ["Ta", 0.6384, 0.2432, 0.3577], ["O", 0.1309, 0.8818, 0.3985]]}, "structure_after_r2scan": {"lattice_angstrom": [[11.412, -0.288, -0.212], [-0.288, 11.511, -0.171], [-0.212, -0.171, 11.319]], "sites_fractional": [["O", 0.8331, 0.1507, 0.6028], ["Ta", 0.5521, 0.7259, 0.926], ["O", 0.0553, 0.1906, 0.5949], ["O", 0.5864, 0.0935, 0.0121], ["Ta", 0.7888, 0.465, 0.5631], ["O", 0.2675, 0.2495, 0.5388], ["O", 0.9095, 0.9274, 0.6001], ["Ta", 0.9444, 0.2816, 0.6932], ["O", 0.4773, 0.2809, 0.3984], ["O", 0.2319, 0.8801, 0.2144], ["Ta", 0.2789, 0.8053, 0.0624], ["O", 0.412, 0.5247, 0.5707], ["O", 0.7227, 0.308, 0.0057], ["O", 0.2281, 0.3961, 0.0242], ["O", 0.3887, 0.4615, 0.8324], ["Ta", 0.8039, 0.608, 0.2661], ["Ta", 0.5906, 0.8294, 0.6787], ["Ta", 0.5923, 0.2454, 0.0859], ["O", 0.2792, 0.1161, 0.2051], ["Ta", 0.0609, 0.5766, 0.7018], ["O", 0.0436, 0.4105, 0.741], ["O", 0.0353, 0.3179, 0.3109], ["O", 0.7658, 0.5072, 0.1425], ["Sr", 0.9541, 0.7318, 0.9775], ["O", 0.6351, 0.7334, 0.5544], ["O", 0.9528, 0.7887, 0.3919], ["O", 0.1798, 0.6533, 0.355], ["O", 0.4428, 0.8812, 0.7316], ["O", 0.6213, 0.4361, 0.833], ["O", 0.1997, 0.9023, 0.9668], ["O", 0.1087, 0.1171, 0.378], ["O", 0.8131, 0.2262, 0.3388], ["Ta", 0.7246, 0.4734, 0.9707], ["O", 0.0562, 0.7367, 0.6241], ["O", 0.7441, 0.9869, 0.1807], ["O", 0.6681, 0.8009, 0.8255], ["O", 0.0898, 0.6462, 0.8436], ["O", 0.1564, 0.6994, 0.1117], ["O", 0.344, 0.0225, 0.4412], ["O", 0.2924, 0.4573, 0.392], ["Ta", 0.2621, 0.0594, 0.0492], ["Ta", 0.7788, 0.0133, 0.5233], ["Sr", 0.1467, 0.4672, 0.2153], ["O", 0.7351, 0.8777, 0.4042], ["O", 0.9735, 0.6304, 0.2262], ["O", 0.9276, 0.3473, 0.5242], ["O", 0.6342, 0.3346, 0.227], ["O", 0.6528, 0.5225, 0.6236], ["Ta", 0.3544, 0.9258, 0.5898], ["Ta", 0.9688, 0.2226, 0.4116], ["O", 0.9276, 0.1883, 0.8333], ["O", 0.6503, 0.6541, 0.3186], ["O", 0.1756, 0.9705, 0.5951], ["O", 0.1281, 0.0582, 0.7916], ["O", 0.898, 0.0355, 0.3929], ["O", 0.5362, 0.8776, 0.2687], ["O", 0.1865, 0.5564, 0.5965], ["Ta", 0.5758, 0.9767, 0.1403], ["Ta", 0.039, 0.863, 0.5388], ["O", 0.856, 0.537, 0.9192], ["O", 0.6479, 0.0963, 0.4571], ["O", 0.9313, 0.9253, 0.9025], ["Sr", 0.6333, 0.2062, 0.6795], ["O", 0.5058, 0.661, 0.7631], ["O", 0.5946, 0.8507, 0.0311], ["O", 0.4749, 0.332, 0.0197], ["O", 0.6845, 0.3321, 0.4979], ["Ta", 0.8475, 0.9031, 0.2745], ["O", 0.4964, 0.8868, 0.5176], ["O", 0.6806, 0.969, 0.6554], ["O", 0.6238, 0.6069, 0.9957], ["O", 0.333, 0.1649, 0.9591], ["O", 0.82, 0.528, 0.41], ["O", 0.8022, 0.3567, 0.7045], ["Ta", 0.2225, 0.0217, 0.3336], ["O", 0.3608, 0.0812, 0.6731], ["Ta", 0.2917, 0.6166, 0.4807], ["O", 0.2904, 0.7699, 0.5585], ["Ta", 0.5134, 0.495, 0.7178], ["O", 0.9941, 0.8833, 0.191], ["O", 0.4787, 0.3393, 0.6427], ["O", 0.8998, 0.5676, 0.6485], ["O", 0.0982, 0.0968, 0.0387], ["Ta", 0.5694, 0.7706, 0.3947], ["Ta", 0.2113, 0.148, 0.6665], ["Ta", 0.0097, 0.0626, 0.8955], ["Ta", 0.3265, 0.3397, 0.9218], ["O", 0.3932, 0.9502, 0.082], ["Ta", 0.0859, 0.7632, 0.268], ["O", 0.2392, 0.2657, 0.7839], ["O", 0.3923, 0.721, 0.9843], ["O", 0.563, 0.1301, 0.2249], ["O", 0.4265, 0.6838, 0.3949], ["Ta", 0.3812, 0.3577, 0.4953], ["O", 0.796, 0.7603, 0.1955], ["Ta", 0.6475, 0.2367, 0.363], ["O", 0.1413, 0.8811, 0.3955]]}, "run_times": ["r²SCAN and HSE06 on the channel's crystal in our DFT code (4 atoms): 11 s on 16 vCPUs (Intel Xeon).", "melt, quench and vibrations of the glass with PET-MAD, 6 runs (97 atoms): 2,061 to 2,220 s each on 4 vCPUs (AMD EPYC).", "r²SCAN relaxation of the glass in our DFT code, 6 runs (97 atoms): 237 to 556 s each on 16 vCPUs (AMD EPYC, Intel Xeon).", "levels of the glass in our DFT code, once with HSE06 and twice with dielectric-dependent PBE0, 6 runs (97 atoms): 220 to 418 s each on 16 vCPUs (AMD EPYC, Intel Xeon).", "melt and quench of the insulator on the channel with PET-MAD, 10 runs (281 atoms): 692 to 2,181 s each on 16 vCPUs (AMD EPYC, Intel Xeon).", "r²SCAN relaxation of the stack in our DFT code, 10 runs (371 atoms): 434 to 708 s each on 16 vCPUs (AMD EPYC, Intel Xeon)."]}